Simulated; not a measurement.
{"material": "A free film of rutile (P4₂/mnm) TiO2 with (110) faces, 4 layers of cations thick, in a 2×1 cell, at its crystal's own lattice, with 2 × (NH3 taken up) on each face of the cell", "series": ["A free film of rutile (P4₂/mnm) TiO2 with (110) faces, 4 layers of cations thick, in a 2×1 cell, at its crystal's own lattice, with both faces ended alike. What changes is the ending.", "A free film of rutile (P4₂/mnm) TiO2 with (110) faces, 4 layers of cations thick, in a 2×1 cell, at its crystal's own lattice, with n × (NH3 taken up) on each face of the cell. What changes is the number n.", "A free film of a compound in the phase rutile (P4₂/mnm) with (110) faces, 4 layers of cations thick, in a 2×1 cell, at its crystal's own lattice, with 2 × (NH3 taken up) on each face of the cell. What changes is the compound."], "method": "Plane-wave PAW DFT in VASP 6.6.1, with static nuclei and a 600 eV cutoff, on a neutral periodic film of Ti16O32H12N4 with 14 Å of vacuum and a dipole correction. It was cut from the crystal's r²SCAN+rVV10 structure (indexed on a cell of 4.584, 4.584 and 2.951 Å at 90.0°, 90.0° and 90.0°), with a face of 5.901 × 6.483 Å at 90.0°. Energies are on a 2×1 k-mesh that is shifted off Γ. Levels are on a 2×2 one with Γ, which can miss a band's edge, and so are HSE06's energies, as differences from r²SCAN+rVV10's. One-shot HSE06 is HSE06's energy and levels on r²SCAN+rVV10's orbitals, without self-consistency. There is no vibrational energy, substrate or electrode. The learned potential PET-MAD, with an electrostatic term of ours, relaxed 612 arrangements of a face on 1 cut of the crystal, with the inside held, and then 48 whole films. It also relaxed 8 starts made from the forms that like films take at another thickness or strain, in a smaller cell or in a like compound. With steps from PET-MAD, r²SCAN+rVV10 relaxed 3 structures, and this is the lowest that keeps the phase. The others ended +0.00 and +0.15 eV from it. No larger cell was searched, and no other phase unless this film or a like one fell into it. Its cations were cut only as they can be in the face's smallest cell. Every atom was free, with no symmetry. The other functionals' values are single points on that structure and on its crystal's. By our own marks, a film keeps its phase if at most a twentieth of its middle layers' bonds break, as few are new, and as vectors they lie within 0.35 Å of the crystal's on average. A bond that moves by over 1.2 Å counts as broken.", "known_errors": ["r²SCAN+rVV10's adsorption energies of water, with no vibrations, against 10 heats measured on oxides' powders: 39% off on average (our mark is 25%), and 10 are too large in size; the changes between them are 59% off (mark 50%), and 26 of 33 go the right way. This missed our marks.", "r²SCAN+rVV10's adsorption energies of water and ammonia, with no vibrations, against 6 from thermal desorption off single faces of TiO2 and MgO: 24% off on average (our mark is 25%), and 5 are too large in size; the changes between them are 40% off (mark 50%), and 6 of 6 go the right way. This met our marks.", "r²SCAN+rVV10's surface energies with water, against 7 measured on powders: 62% off on average (our mark is 25%), and 0 are too large in size; the changes between them are 92% off (mark 50%), and 13 of 17 go the right way. This missed our marks.", "The crystals' ionisation energies in HSE06, one-shot or self-consistent, against 9 from photoemission on oxides and GaN: 7% off on average (our mark is 10%), and 3 are too large in size; the changes between them are 71% off (mark 50%), and 24 of 27 go the right way. This missed our marks.", "A search with twice the effort, from another seed, found a lower form, by over 0.02 J/m², in 3 of 34 films with an ending or moved ions that keep their phase. The largest gain was 0.09 J/m², or 8% of their mean surface energy.", "The records give the forms so found, but a film with no such start may have missed as much.", "With hydrogen on the faces, the levels depend on which of several nearly tied arrangements is lowest. In 33 of our first 94 watered films with several forms, those within 0.1 eV of each other differed by over 0.5 eV in the vacuum's step, and by up to 1.9 eV, or 30% of an ionisation energy.", "In PBEsol, Quantum ESPRESSO's energies for each area differ from VASP's by 1.1% on average, in 82 of our bare films.", "On average over the 83 of our bare TiO2 films that had both, one-shot HSE06 differs from self-consistent HSE06 by 1.2% in the energy for each area, -0.04 eV (-0.4%) in the ionisation energy and +0.40 eV (+10.1%) in the gap.", "All these functionals put the anatase, brookite and α-PbO₂-type crystals under rutile, but calorimetry has the first two 27 and 7 meV per cation over it (Ranade et al., 2002), so comparisons of TiO2's phases are biased against rutile."], "thickness_at_the_crystal's_density_nm": 1.3, "r²SCAN+rVV10_phase": "Of the 60 bonds that its middle has as cut, it has broken 0, and it has made 0 new. As vectors they lie 0.15 Å from the crystal's. The coordination there is 5.7. So it keeps its phase.", "energies": {"about": "The film's energy over that of its crystal and the gases, for the area of its two faces, so it's their mean. The cell takes up 4 NH3, as free molecules at 0 K.", "surface_energy_J_per_m2": {"r²SCAN+rVV10": 0.041, "r²SCAN": -0.035, "PBEsol": -0.08, "LDA": -0.156, "one-shot HSE06": -0.01}, "the_compound's_usual_phase": "rutile (P4₂/mnm)", "the_film's_energy_over_that_phase's_crystal_and_the_gases_meV_per_cation": {"r²SCAN+rVV10": 12.3, "r²SCAN": -10.3, "PBEsol": -23.8, "LDA": -46.6, "one-shot HSE06": -2.9}, "coverage": "5.23 × (NH3 taken up) per nm²", "energy_of_the_change_from_the_bare_film_eV": {"for": "each (NH3 taken up)", "r²SCAN+rVV10": -0.947, "r²SCAN": -0.754, "PBEsol": -0.72, "LDA": -1.107, "one-shot HSE06": -0.564, "methods_agree_on_the_sign": "yes"}}, "r²SCAN+rVV10_stress": {"about": "The film's stress beyond its crystal's, as the mean of its two faces. It's positive where a face would shrink, and x is along the cell's first axis.", "surface_stress_N_per_m": {"xx": 0.05, "yy": 0.87, "xy": 0.01}}, "levels_eV": {"the_top's_vacuum_over_the_bottom's": {"r²SCAN+rVV10": 0.0, "r²SCAN": 0.0, "PBEsol": 0.0, "LDA": 0.0}, "about_the_edges": "Against the vacuum beside each face. The film's own edges are its last filled and first empty levels, wherever in the film they lie. The crystal's edges are those of the bulk, placed by the mean potential at the middle layers' cations, so they leave out surface states and confinement.", "the_film's_own_edges": {"r²SCAN+rVV10": {"top": {"ionisation_energy": 4.73, "electron_affinity": 2.28}, "bottom": {"ionisation_energy": 4.73, "electron_affinity": 2.28}, "gap": 2.45}, "one-shot HSE06": {"top": {"ionisation_energy": 5.42, "electron_affinity": 1.37}, "bottom": {"ionisation_energy": 5.42, "electron_affinity": 1.37}, "gap": 4.05}}, "the_crystal's_edges": {"r²SCAN+rVV10": {"top": {"ionisation_energy": 4.51, "electron_affinity": 2.32}, "bottom": {"ionisation_energy": 4.51, "electron_affinity": 2.32}, "gap": 2.2}, "one-shot HSE06": {"top": {"ionisation_energy": 5.19, "electron_affinity": 1.38}, "bottom": {"ionisation_energy": 5.19, "electron_affinity": 1.38}, "gap": 3.81}}, "change_in_the_crystal's_ionisation_energy_from_the_bare_film_as_the_faces'_mean": {"r²SCAN+rVV10": -2.96, "one-shot HSE06": -2.96, "methods_agree_on_the_sign": "yes"}}, "r²SCAN+rVV10_structure": {"about": "Coordinations are Hoppe's effective ones, with their weighted bond lengths. An anion's charge is Bader's, with its hydrogens'. A face's anions are those down to 1.2 Å under its outer layer of cations.", "space_group_within_0.05_A": "Pmna", "its_cut_leaves_two_like_faces": true, "the_crystal": {"coordination": 6.0, "bond_A": 1.954, "bader_charge_e": 2.37, "anions": ["8 O on 3 cations at 1.95 Å, -1.19 e"]}, "layers_of_cations_from_the_top": {"coordination": [5.4, 5.7, 5.7, 5.4], "bond_A": [1.936, 1.945, 1.945, 1.936], "bader_charge_e": [2.33, 2.35, 2.35, 2.33]}, "spacings_between_them_A": [3.243, 3.314, 3.243], "their_changes_from_the_crystal's_percent": [0.0, 2.2, 0.1], "each_face's_anions_and_any_foreign_ones_inside": {"top": ["2 NH3 on 1 cation at 2.37 Å, +0.06 e", "2 O on 2 cations at 1.85 Å, -1.12 e", "4 O on 3 cations at 1.96 Å, -1.21 e"], "bottom": ["2 NH3 on 1 cation at 2.37 Å, +0.06 e", "2 O on 2 cations at 1.85 Å, -1.12 e", "4 O on 3 cations at 1.96 Å, -1.21 e"]}, "cell_A": [[5.901, 0.0, 0.0], [0.0, 6.483, 0.0], [0.0, 0.0, 29.5]], "fractional_positions": {"H": "0.0003 0.5600 0.7623; 0.5004 0.4337 0.7621; 0.3644 0.6439 0.7446; 0.8645 0.3502 0.7445; 0.6373 0.6431 0.7445; 0.1373 0.3511 0.7444; 0.3627 0.8519 0.2557; 0.8625 0.1429 0.2556; 0.6355 0.8504 0.2554; 0.1353 0.1448 0.2553; 0.0001 0.9342 0.2379; 0.4999 0.0605 0.2377", "N": "0.0005 0.4430 0.7394; 0.5005 0.5513 0.7394; 0.9998 0.0517 0.2606; 0.4999 0.9435 0.2606", "O": "0.5001 0.9950 0.7101; 0.0001 0.0008 0.7101; 0.2450 0.6906 0.6680; 0.7552 0.6907 0.6680; 0.7450 0.3049 0.6679; 0.2552 0.3049 0.6679; 0.5001 0.9951 0.6236; 0.0001 0.0007 0.6236; 0.5001 0.5011 0.5981; 0.0000 0.4959 0.5981; 0.7488 0.1951 0.5558; 0.2511 0.1951 0.5558; 0.2489 0.8021 0.5557; 0.7512 0.8021 0.5557; 0.5000 0.4992 0.5117; 0.0001 0.4979 0.5117; 0.5002 0.9980 0.4883; 0.0002 0.9993 0.4883; 0.2513 0.3021 0.4443; 0.7490 0.3021 0.4443; 0.7512 0.6951 0.4442; 0.2490 0.6951 0.4442; 0.5002 0.9960 0.4018; 0.0003 0.0011 0.4018; 0.5003 0.5008 0.3764; 0.0003 0.4953 0.3764; 0.2455 0.8051 0.3321; 0.7555 0.8051 0.3320; 0.7454 0.1909 0.3320; 0.2554 0.1909 0.3320; 0.5006 0.5009 0.2899; 0.0006 0.4952 0.2899", "Ti": "0.7501 0.9976 0.6720; 0.2501 0.9976 0.6720; 0.5001 0.4957 0.6601; 0.0001 0.4997 0.6601; 0.0003 0.0001 0.5613; 0.5003 0.9983 0.5613; 0.2501 0.4996 0.5510; 0.7501 0.4996 0.5510; 0.7503 0.9992 0.4490; 0.2503 0.9992 0.4490; 0.0005 0.4979 0.4387; 0.5005 0.5000 0.4387; 0.5007 0.0003 0.3398; 0.0007 0.9958 0.3398; 0.2509 0.4979 0.3279; 0.7509 0.4981 0.3279"}}, "run_times": ["a crystal's r²SCAN+rVV10 relaxation in VASP, with steps from PET-MAD, 2 runs (6 atoms): 218 to 370 s each on 8 vCPUs (AMD EPYC, Intel Xeon).", "a search of the faces with the learned potential PET-MAD, 5 runs (24 to 64 atoms): 127 to 511 s each on 16 vCPUs (AMD EPYC, Intel Xeon).", "a film's r²SCAN+rVV10 relaxation in VASP, with steps from PET-MAD (24 atoms): 396 s on 8 vCPUs (Intel Xeon).", "a film's r²SCAN+rVV10 relaxation in VASP, with steps from PET-MAD, 3 runs (64 atoms): 931 to 1,266 s each on 16 vCPUs (AMD EPYC, Intel Xeon).", "relaxations with the learned potential PET-MAD, 2 runs (64 atoms): 38 to 68 s each on 8 vCPUs (AMD EPYC).", "a film's single points in VASP, in r²SCAN+rVV10, r²SCAN, PBEsol and the LDA, with Bader's charges by critic2 (64 atoms): 1,457 s on 16 vCPUs (Intel Xeon).", "a film's one-shot HSE06 single point in VASP, after one in r²SCAN+rVV10, 2 runs (24 to 64 atoms): 349 to 1,062 s each on 16 vCPUs (AMD EPYC).", "a crystal's single points in VASP, in r²SCAN+rVV10, r²SCAN, PBEsol and the LDA, with Bader's charges by critic2, 3 runs (6 to 12 atoms): 115 to 170 s each on 8 vCPUs (AMD EPYC).", "a crystal's one-shot HSE06 single point in VASP, after one in r²SCAN+rVV10, 3 runs (6 to 12 atoms): 105 to 351 s each on 8 vCPUs (AMD EPYC).", "a film's single points in VASP, in r²SCAN+rVV10, r²SCAN, PBEsol and the LDA, with Bader's charges by critic2 (24 atoms): 628 s on 8 vCPUs (AMD EPYC).", "a film's HSE06 single point in VASP, after one in r²SCAN+rVV10 (24 atoms): 3,894 s on 16 vCPUs (AMD EPYC).", "a crystal's HSE06 single point in VASP, after one in r²SCAN+rVV10 (6 atoms): 1,236 s on 16 vCPUs (AMD EPYC).", "a crystal's r²SCAN+rVV10 relaxation in VASP, with steps from PET-MAD, 2 runs (12 to 24 atoms): 394 to 976 s each on 16 vCPUs (AMD EPYC, Intel Xeon).", "a molecule's r²SCAN+rVV10 relaxation in VASP, and its single points in the other functionals (4 atoms): 344 s on 16 vCPUs (Intel Xeon)."]}